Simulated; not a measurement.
{"formula": "RbNbO(SO4)2", "space_group": "Pnma", "property": "dielectric response", "method": {"name": "r²SCAN perturbation theory, at 0 K", "program": "dft"}, "notes": ["The indices and the reflectance, at normal incidence, hold well below the gap and above the vibrations, and the polarisability is by Clausius and Mossotti's relation. A single permittivity is a mean over directions, and the single index and the reflectance follow from the mean electronic permittivity. The principal indices are listed lowest first, and the birefringence is their spread.", "Tensors have x along a and y in the plane of a and b, and a Born tensor is that of the atom at its site's listed position, with a row for each direction of the field. An element's sites are numbered in the structure's order.", "The listed frequencies are harmonic, at Γ and transverse, with each degenerate set given once, and a negative one is imaginary. Stability away from Γ wasn't calculated.", "The remaining notes are on the crystal's structure and ground state.", "In a wide-gap oxide of Ti, V, Nb, Ta, Mo or W, the gap in r²SCAN is typically 0 to 15% below the measured edge of absorption, by our tests."], "structure": {"cell": {"a": 17.075, "b": 5.207, "c": 8.861}, "sites": [["Rb", "4c", 0.0632, 0.25, 0.1612], ["Nb", "4c", 0.3095, 0.25, 0.0735], ["S", "4c", 0.0666, 0.25, 0.626], ["S", "4c", 0.3072, 0.25, 0.4734], ["O", "4c", 0.0074, 0.25, 0.7417], ["O", "4c", 0.0417, 0.25, 0.4716], ["O", "4c", 0.2684, 0.25, 0.3266], ["O", "4c", 0.338, 0.25, 0.8907], ["O", "4c", 0.3915, 0.25, 0.4709], ["O", "8d", 0.1209, 0.0227, 0.6563], ["O", "8d", 0.2205, 0.5189, 0.0616]], "relaxed_in": "r²SCAN", "starting_structure": "a calculated one from the Materials Project"}, "values": {"static_permittivity": null, "electronic_permittivity": 2.7, "ionic_permittivity": null, "refractive_index": 1.64, "principal_refractive_indices": [1.577, 1.614, 1.731], "birefringence": 0.154, "reflectance_below_the_gap": 0.059, "electronic_polarisability_Å3_per_formula_unit": 17.0, "static_permittivity_tensor": null, "electronic_permittivity_tensor": [[2.6, 0, 0], [0, 3.0, 0], [0, 0, 2.49]], "born_charges_e": [{"site": "Rb", "mean": 1.35, "tensor": [[1.42, 0, -0.14], [0, 1.24, 0], [-0.09, 0, 1.4]]}, {"site": "Nb", "mean": 5.12, "tensor": [[4.67, 0, 0.42], [0, 6.54, 0], [0.26, 0, 4.14]]}, {"site": "S1", "mean": 4.09, "tensor": [[4.28, 0, 0.56], [0, 5.4, 0], [-0.16, 0, 2.6]]}, {"site": "S2", "mean": 4.07, "tensor": [[3.27, 0, -1.19], [0, 4.87, 0], [0.12, 0, 4.06]]}, {"site": "O1", "mean": -1.35, "tensor": [[-1.56, 0, 0.58], [0, -1.26, 0], [0.43, 0, -1.24]]}, {"site": "O2", "mean": -1.22, "tensor": [[-1.14, 0, -0.61], [0, -1.08, 0], [-0.19, 0, -1.43]]}, {"site": "O3", "mean": -1.57, "tensor": [[-0.89, 0, 0.33], [0, -1.0, 0], [-0.25, 0, -2.83]]}, {"site": "O4", "mean": -1.02, "tensor": [[-0.72, 0, 0.2], [0, -0.66, 0], [0.31, 0, -1.68]]}, {"site": "O5", "mean": -1.35, "tensor": [[-1.95, 0, 0.11], [0, -1.1, 0], [0, 0, -1.0]]}, {"site": "O6", "mean": -2.07, "tensor": [[-1.99, 1.26, 0.12], [1.93, -3.43, -0.3], [0.17, -0.14, -0.8]]}, {"site": "O7", "mean": -1.99, "tensor": [[-1.7, 1.02, -0.51], [1.35, -3.04, 0.85], [-0.38, 0.75, -1.21]]}], "infrared_active_frequencies_cm-1": [-33, 32, 41, 54, 63, 63, 66, 74, 88, 98, 110, 111, 137, 142, 152, 157, 177, 188, 199, 223, 232, 247, 247, 273, 278, 293, 327, 328, 424, 426, 441, 444, 445, 464, 572, 574, 592, 596, 622, 627, 629, 635, 639, 651, 836, 918, 978, 986, 987, 991, 1034, 1046, 1112, 1145, 1199, 1210, 1272, 1291, 1343, 1343], "permittivity_that_each_adds": null, "other_optical_frequencies_cm-1": [-31, -18, -14, 31, 33, 38, 42, 47, 50, 57, 57, 63, 68, 69, 73, 79, 94, 99, 99, 111, 117, 122, 134, 142, 150, 151, 151, 159, 161, 177, 181, 184, 189, 203, 223, 226, 226, 236, 237, 242, 243, 247, 274, 274, 276, 280, 293, 333, 371, 420, 424, 442, 442, 443, 448, 450, 459, 460, 465, 567, 574, 595, 596, 626, 626, 628, 629, 634, 635, 644, 653, 653, 655, 836, 838, 838, 918, 920, 920, 980, 980, 993, 1021, 1035, 1046, 1112, 1162, 1186, 1208, 1291, 1301, 1339, 1339], "highest_polar_longitudinal_frequency_cm-1": 1366}, "ground_state": {"method": "r²SCAN", "program": "dft", "energy_above_hull_meV_per_atom": 0, "magnetic_order": "none"}, "notes_on_the_results": {"notes": ["The static permittivity is too unsure to count as a result. A vibration at Γ is imaginary, at 33i cm⁻¹, so in r²SCAN the crystal would distort, unless zero-point motion or heat holds it. The ions' response holds only at a minimum. Moving the atoms along the vibration at 33i cm⁻¹ would lower the space group to Pna2_1. From the electrons and the real vibrations alone, the static permittivity would be 8.82 along a, 10.6 along b and 5.44 along c, with a mean of 8.28.", "The lowest optical vibration's kinetic energy is 93% O, and the highest one's 54% O and 45% S.", "By site, the lowest vibration's kinetic energy is 45% O6 and 34% O7.", "The structure's symmetry forbids piezoelectricity."], "on_the_method": {"known_error": "In our tests against measurements, in r²SCAN, electronic permittivities under 5, in transition metals' compounds, were typically 10% off (4 crystals)."}}, "run_times": {"this_property": ["r²SCAN DFPT Γ-point phonons, permittivity and Born charges with their ground state (52 atoms, 12 k-points, further k-points of its own for the field's response): 2.7 min on 16 vCPUs (AMD EPYC)."]}}